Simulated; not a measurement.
{"formula": "ZrNi9Sn2", "space_group": "P4/mmm", "property": "optical response and colour of a metal", "method": {"name": "r²SCAN", "program": "dft", "known_error": "In our tests on 21 metals, its reflectance near 633 nm missed the measured one by 4 percentage points in the median, but by 19 to 28 in copper, TiN and AuAl₂, and in an earlier test by 38 in VN."}, "notes": ["The spectrum is that of independent particles, without local fields or spin–orbit coupling. The free electrons' damping isn't calculated, but taken as 0.1 eV. The transitions between bands are smeared by 0.1 eV, and their lifetimes, which would smooth peaks and dips, are left out.", "A reflectance is a flat surface's at normal incidence, and the colour is that of its mirror reflection in daylight. They and ε are means over polarisations. The film is free-standing and has that mean ε, and the sunlight is AM1.5G. The sphere is far smaller than the wavelength, and a value for a range is a mean over photon energy.", "The lowest plasmon is taken as the first energy at which ε₁ rises through zero with an ε₂ under 2, or under 5 if that zero is sharp. The strongest peak of energy loss can lie far higher. Over 8 eV ε₁ often grazes zero, so the plasmon can be many eV wide, and another zero could have counted. Its energy hasn't been tested against measurement."], "structure": {"cell": {"a": 3.708, "c": 11.023}, "sites": [["Zr", "1a", 0, 0, 0], ["Ni", "1c", 0.5, 0.5, 0], ["Ni", "2e", 0, 0.5, 0.5], ["Ni", "2h", 0.5, 0.5, 0.3355], ["Ni", "4i", 0, 0.5, 0.1676], ["Sn", "2g", 0, 0, 0.3337]], "relaxed_in": "r²SCAN", "starting_structure": "a calculated one from the Alexandria database"}, "values": {"unscreened_plasma_energy_of_free_electrons_eV": 2.39, "least_unscreened_plasma_energy_over_polarisations_eV": 2.25, "polarisation_of_plasmon_and_onset": "none, as they are those of the mean ε", "lowest_plasmon_eV": 16.08, "interband_onset_eV": null, "reflectance_percent": {"450 nm": 49, "550 nm": 59, "633 nm": 65, "650 nm": 66}, "permittivity_at_633_nm": {"ε1": -9.4, "ε2": 23}, "interband_ε2": {"0.5 eV": 39, "0.75 eV": 57, "1 eV": 65, "1.25 eV": 54, "1.5 eV": 49, "2 eV": 22, "3 eV": 14, "5 eV": 7.5}, "plasmonic_quality_−ε1/ε2_at_633_nm": 0.42, "colour_CIELAB": {"L*": 81, "a*": 1, "b*": 9, "C*": 9}, "sunlight_absorbed_by_an_opaque_piece_percent": 37, "daylight_through_a_10_nm_film_percent": 23, "width_of_hyperbolic_range_eV": 0.0, "absorption_of_a_small_sphere_in_water_um2_per_um3": {"400 to 700 nm": 16, "700 to 1350 nm": 2.9}, "mean_interband_ε2_from_800_to_2500_nm": 55}, "ground_state": {"method": "r²SCAN", "program": "dft", "energy_above_hull_meV_per_atom": 12, "magnetic_order": "none"}, "notes_on_the_results": {"notes": ["The free electrons' plasma energy is 2.39 eV (2.5 across c and 2.2 along c). The mean ε₁ first rises through zero at 0.25 eV, but with an ε₂ of 53 that is too damped to count as a plasmon. The lowest zero that is sharp, or has little loss, is the plasmon at 16.08 eV.", "Up to 8 eV, the mean ε₂ of the transitions between bands has a local peak of 66 at 1.0 eV. It is already over 1 at 0.3 eV, the lowest energy that is looked at, so no onset is given. A clear window, in which it stays under 1 just above the plasmon, is looked for only where the plasmon lies under 5 eV.", "The absorption of a small sphere of it in water has no strong, clear peak between 0.5 and 5 eV, but rises to 65 μm² per μm³ by 5 eV. The sphere's plasmon needs ε₁ near −3.5 and a small ε₂.", "From 3.35 eV to 3.61 eV, ε₁ is negative for one polarisation and positive for another, and that is the widest of several such stretches. But to count as hyperbolic it has to be larger in size than ε₂ in both, and no such range is 0.05 eV wide. Within that stretch it comes nearest at 3.43 eV, where ε is −0.64 + 13i across c and 0.65 + 12i along c."]}, "run_times": {"this_property": ["r²SCAN single point with independent-particle optics (12 atoms, 392 k-points, 202 bands, k·p interpolation between the k-points): 2.9 min on 4 vCPUs (AMD EPYC)."]}}